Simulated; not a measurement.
{"formula": "C13H12CrO5", "space_group": "P-1", "property": "Bader charges", "method": {"name": "r²SCAN+rVV10, with Bader's analysis of the density", "program": "our DFT code", "known_error": "In our tests on over 100 crystals, our DFT code's and VASP's mean charges of an element differed by 0.01 e in the median, and by about 0.3 e at most, in perchlorates, where our DFT code's match a calculation with all the electrons."}, "notes": ["Sites are numbered by element in the order of the structure's list, and are given only where an element's atoms differ by 0.05 e or more.", "A Bader charge is not an oxidation state: in a salt it's usually smaller, and in an alloy it also counts how the atoms share the space.", "Our own script averages the atoms' charges, and gives any maximum of the density on a bond between two like atoms of a non-metal or metalloid to those atoms.", "The remaining notes are on the crystal's structure and ground state.", "In a crystal of molecules, the gap in r²SCAN+rVV10 was typically 35 to 45% narrower than by G₀W₀ in our tests."], "values": {"mean_charges_e": {"Cr": 1.19, "H": 0.08, "C": 0.29, "O": -1.18}, "charges_of_unlike_sites_e": {"H1": 0.13, "H2": 0.12, "H3": 0.04, "H4": 0.12, "H5": 0.05, "H6": 0.14, "H7": 0.05, "H8": 0.11, "H9": 0.04, "H10": 0.06, "H11": 0.02, "H12": 0.05, "C1": 1.04, "C2": -0.11, "C3": -0.13, "C4": -0.11, "C5": 0.86, "C6": -0.12, "C7": 0.86, "C8": -0.03, "C9": -0.1, "C10": -0.12, "C11": 0.46, "C12": 0.83, "C13": 0.47, "O1": -1.1, "O2": -1.09, "O3": -1.23, "O4": -1.23, "O5": -1.25}, "mean_basin_volumes_Å3": {"Cr": 8.9, "H": 6.3, "C": 9.4, "O": 17.0}}, "structure": {"cell": {"a": 7.087, "b": 7.001, "c": 13.685, "alpha": 76.23, "beta": 80.65, "gamma": 63.3}, "sites": [["Cr", "2i", 0.0505, 0.0491, 0.177], ["H", "2i", 0.0837, 0.0623, 0.6064], ["H", "2i", 0.144, 0.4715, 0.8135], ["H", "2i", 0.1551, 0.5683, 0.484], ["H", "2i", 0.2342, 0.158, 0.7292], ["H", "2i", 0.2655, 0.7361, 0.5058], ["H", "2i", 0.3002, 0.5633, 0.9352], ["H", "2i", 0.2908, 0.3018, 0.2442], ["H", "2i", 0.3519, 0.9037, 0.8932], ["H", "2i", 0.3469, 0.4659, 0.5762], ["H", "2i", 0.333, 0.4654, 0.3127], ["H", "2i", 0.353, 0.2094, 0.47], ["H", "2i", 0.4567, 0.0197, 0.3861], ["C", "2i", 0.0353, 0.692, 0.62], ["C", "2i", 0.1109, 0.7556, 0.7003], ["C", "2i", 0.1363, 0.9519, 0.6771], ["C", "2i", 0.1703, 0.6171, 0.7935], ["C", "2i", 0.1309, 0.8063, 0.125], ["C", "2i", 0.2231, 0.0046, 0.7461], ["C", "2i", 0.1883, 0.1531, 0.0685], ["C", "2i", 0.2141, 0.609, 0.5413], ["C", "2i", 0.2601, 0.6693, 0.8628], ["C", "2i", 0.2884, 0.8609, 0.8392], ["C", "2i", 0.2608, 0.3552, 0.3163], ["C", "2i", 0.2949, 0.8978, 0.2398], ["C", "2i", 0.3223, 0.1657, 0.4044], ["O", "2i", 0.0376, 0.4694, 0.3385], ["O", "2i", 0.1393, 0.1226, 0.4269], ["O", "2i", 0.1855, 0.645, 0.0964], ["O", "2i", 0.2776, 0.2143, -0.0011], ["O", "2i", 0.4525, 0.7892, 0.2795]], "relaxed_in": "r²SCAN+rVV10", "starting_structure": "a measured one from the Crystallography Open Database"}, "ground_state": {"method": "r²SCAN+rVV10", "program": "our DFT code", "energy_above_hull_meV_per_atom": 305, "magnetic_order": "none"}, "notes_on_the_results": {"notes": ["The remaining notes are on the crystal's structure and ground state.", "Its volume ends 5% smaller than in the measured structure from which it began. The calculation leaves out thermal and zero-point expansion."]}, "run_times": {"this_property": ["Our DFT code, r²SCAN+rVV10 single point with Bader charges (62 atoms, 80 k-points): 83 s on 16 vCPUs (Intel Xeon)."]}}